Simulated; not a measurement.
{"formula": "Mg4RhCu", "space_group": "I422", "property": "surface energy and work function", "of": {"face": "(1 0 0)", "termination": "half a plane of RhCu, with 2 Mg at 1.11 Å beneath it as cut"}, "method": {"name": "r²SCAN on a slab", "program": "dft", "known_error": "In our r²SCAN tests, work functions were 0.2 eV too low on average and up to 0.7 (37 faces of 16 crystals), and five elements' mean surface energies within 21% of measurement; compounds' are untested."}, "notes": ["The surface stress is rough: in our test on one face of a metal, it went from 0.8 to 1.9 N/m with the mesh and the thickness.", "The cut leaves half of one plane on each side, and a face that ends in a whole plane can have very different values.", "The cut breaks 29.3 Mg–Mg (3.14 to 3.49 Å), 11.7 Mg–Cu (2.69 Å) and 11.7 Mg–Rh (2.69 Å) bonds per nm², for the two new faces together.", "The slab is bare and stoichiometric. A learned potential (PET-OMat) chose its cut and starting positions, from which r²SCAN relaxed it. A reconstruction may have been missed, and no other thickness was tried."], "structure": {"cell": {"a": 6.31, "c": 5.401}, "sites": [["Mg", "8j", 0.1757, 0.6757, 0.25], ["Rh", "2a", 0, 0, 0], ["Cu", "2b", 0, 0, 0.5]], "relaxed_in": "r²SCAN", "starting_structure": "a guess, made by putting other elements into another crystal's structure, and relaxing or resizing it with learned potentials", "slab": {"atoms": 60, "thickness_A": 15.8, "surface_cell": {"a": 5.4, "b": 12.62, "gamma": 90.0}}}, "values": {"surface_energy_J_per_m2": 1.31, "work_function_eV": 3.85, "tensile_surface_stress_averaged_over_directions_N_per_m": 0.8, "outer_atoms_move_out_from_slab_middle_A": {"Rh": -0.21, "Cu": -0.08}}, "ground_state": {"method": "r²SCAN", "program": "dft", "energy_above_hull_meV_per_atom": 0, "magnetic_order": "none"}, "notes_on_the_results": {"notes": ["Another cut of this face gives 1.3 J/m², as the mean of its two sides."]}, "run_times": {"this_property": ["The learned potential PET-OMat, first guess at the structure, which DFT may not use (6 atoms): 20 s on 4 vCPUs (Intel Xeon).", "The learned potential PET-OMat, screening and relaxations of candidate slabs, 3 runs (at most 112 atoms): from 76 s (1 face) to 2.1 min (13 faces) on 16 vCPUs, summing to 4.7 min.", "r²SCAN relaxation in a fixed cell, 6 runs (cell with vacuum, 4 steps): from 30 s (48 atoms, 35 k-points) to 3.5 min (60 atoms, 21 k-points) on 16 vCPUs, summing to 7.4 min.", "r²SCAN single point, 9 runs: from 19 s to 2.2 min (both of those: 12 atoms, 1,050 k-points) on 16 vCPUs, summing to 12 min.", "r²SCAN single point, 3 runs (6 atoms): from 2.0 min (1,890 k-points) to 2.1 min (1,815 k-points) on 4 vCPUs (Intel Xeon), summing to 6.1 min.", "Together these used 6.8 vCPU-hours.", "These runs were for 6 cuts of its faces together."]}}